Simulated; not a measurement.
{"formula": "Cu2NiO4", "space_group": "C2/c", "property": "Bader charges", "method": {"name": "r²SCAN+U (U = 3 eV on Cu and 2.4 eV on Ni), with Bader's analysis of the density", "program": "our DFT code", "known_error": "In our tests on over 100 crystals, our DFT code's and VASP's mean charges of an element differed by 0.01 e in the median, and by about 0.3 e at most, in perchlorates, where our DFT code's match a calculation with all the electrons."}, "notes": ["Sites are numbered by element in the order of the structure's list, and are given only where an element's atoms differ by 0.05 e or more.", "A Bader charge is not an oxidation state: in a salt it's usually smaller, and in an alloy it also counts how the atoms share the space.", "Our own script averages the atoms' charges, and gives any maximum of the density on a bond between two like atoms of a non-metal or metalloid to those atoms.", "The remaining notes are on the crystal's structure and ground state.", "In our tests on oxides of divalent Mn or Ni, the gap in r²SCAN with a U was mostly too narrow, by up to 1.8 eV.", "r²SCAN+U can choose the wrong magnetic order, or give one to a crystal that really has none."], "structure": {"cell": {"a": 7.344, "b": 9.612, "c": 5.283, "beta": 133.24}, "sites": [["Cu", "4a", 0, 0, 0], ["Cu", "4c", 0.25, 0.25, 0], ["Ni", "4e", 0, 0.4186, 0.25], ["O", "8f", 0.178, 0.1622, 0.6349], ["O", "8f", 0.1987, 0.4171, 0.7768]], "relaxed_in": "r²SCAN+U (U = 3 eV on Cu and 2.4 eV on Ni)", "starting_structure": "a calculated one from the Materials Project"}, "values": {"mean_charges_e": {"Cu": 1.2, "Ni": 1.4, "O": -0.95}, "charges_of_unlike_sites_e": {"O1": -0.92, "O2": -0.98}, "mean_basin_volumes_Å3": {"Cu": 8.6, "Ni": 8.9, "O": 10.5}}, "ground_state": {"method": "r²SCAN+U", "program": "our DFT code", "energy_above_hull_meV_per_atom": 143, "magnetic_order": "antiferromagnetic"}, "run_times": {"this_property": ["Our DFT code, r²SCAN+U single point with Bader charges (28 atoms, 144 k-points, spin-polarised): 2.0 min on 16 vCPUs (AMD EPYC)."]}}